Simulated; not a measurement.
{"material": "amorphous Sn₆₉Zn₁₆Ga₁₅ oxide", "family": "amorphous oxide semiconductors", "design": {"base": "Sn", "second": "Ga", "second_percent": 15, "third": "Zn", "third_percent": 16, "fourth": null, "fourth_percent": 0}, "nominal_atomic_percent": {"Ga": 5.42, "O": 63.83, "Sn": 24.95, "Zn": 5.79}, "method": "One cell of this glass, which learned potentials quenched from the melt and DFT then relaxed. One cell's values scatter about the glass's. Springs kept the hot anions from pairing. So fast a quench leaves more disorder than a real glass has, and the composition may really crystallise or unmix. VASP then calculated the cells in r²SCAN+rVV10 at one k-point, without spin. A cell counts as relaxed if no force is over 0.15 eV/Å. A learned potential proposes how the ions follow a strain or a field, and directions in which it slides are pinned. That can leave one cell's modulus a fifth too high. The moduli are Voigt's averages, an upper bound. Neighbours are counted within 1.32 times the cation's usual distance to its three nearest anions, and their means are over the cations. The mean bond length averages each kind of bond's median. The formation energy is from the elements' crystals and molecules, whose runs had their own cutoff and k-meshes, with no correction. The electrons' responses are plain r²SCAN's. The spectrum is of independent electrons on a finer mesh, with the empty bands raised by HSE06's shift. Tauc's line is fitted where α is 30,000 to 200,000 per cm, and no gap is given where it ends well below the cells' lowest transitions. The index is at 633 nm, from ε∞ in a finite field, with that spectrum's dispersion.", "check_against_measurements": {"summary": "Against measurements on dense films and bulk glasses of oxides and oxynitrides, this method's mean error, and its root-mean-square error in a change, were: density 1% low and 5% (45 cases); Young's modulus 18% low and 21% (29 cases); index 1% high and 3% (34 cases); dielectric constant κ 3% low and 37% (76 cases); Tauc gap 13% low and 23% (31 cases, and 1 with no value). Over amorphous materials of all sorts, they were 1% high and 2% for 50 bond lengths, and 1% high and 13% for 53 coordination numbers. No formation energy or thermal conductivity was compared.", "properties": {"density": {"bar": "met", "least_change_taken_as_resolved": "12%"}, "Young's modulus": {"bar": "missed, with an error in a change of 21% (23% among films), against a bar of 11% and 64% for predicting no change", "least_change_taken_as_resolved": "26%"}, "refractive index": {"bar": "missed, with an error in a change of 4.1% among films, against a bar of 3.5% and 19% for predicting no change", "least_change_taken_as_resolved": "7%"}, "dielectric constant κ": {"bar": "missed, with an error in a change of 37% (45% among films), against a bar of 15% and 90% for predicting no change", "least_change_taken_as_resolved": "57%"}, "mean bond length": {"bar": "missed, with an error in a change of 2.7% among films, against a bar of 2% and 22% for predicting no change", "least_change_taken_as_resolved": "4%"}, "mean coordination number": {"bar": "missed, with an error in a change of 13% (15% among films), against a bar of 10% and 69% for predicting no change", "least_change_taken_as_resolved": "17%"}}}, "atoms_in_the_cell": {"Ga": 6, "O": 65, "Sn": 25, "Zn": 6}, "density_g_per_cm3": 6.201, "youngs_modulus_gpa": 123.284, "mean_coordination": 5.378, "mean_bond_length_angstrom": 2.041, "formation_energy_ev_per_atom": -1.747, "bulk_modulus_gpa": 118.87, "shear_modulus_gpa": 46.447, "failures": [], "structure_from_the_learned_potential": {"cubic_cell_side_angstrom": 10.897, "positions_angstrom": {"Ga": [[1.945, 1.718, 7.657], [8.133, 10.37, 7.684], [7.16, 9.795, 2.121], [8.295, 1.311, 0.536], [5.491, 5.441, 9.279], [8.185, 2.641, 7.509]], "O": [[3.199, 3.678, 0.818], [3.309, 5.419, 2.853], [1.86, 4.507, 7.619], [5.405, 9.991, 2.502], [1.173, 1.733, 5.97], [3.278, 6.237, 6.054], [2.613, 7.579, 0.81], [6.672, 1.719, 8.027], [7.158, 2.858, 0.246], [7.974, 10.316, 3.788], [6.814, 9.826, 6.357], [0.735, 7.423, 5.587], [1.158, 1.091, 0.357], [4.749, 2.644, 2.696], [5.754, 7.926, 4.989], [9.8, 1.218, 1.978], [1.831, 1.735, 3.337], [10.126, 7.609, 0.007], [3.27, 8.177, 3.715], [5.425, 5.122, 0.276], [9.055, 1.058, 7.178], [3.161, 0.783, 8.818], [9.19, 1.378, 9.931], [4.487, 0.323, 4.902], [0.755, 10.483, 4.334], [8.628, 3.615, 3.195], [1.428, 5.678, 10.339], [4.489, 9.566, 7.883], [10.165, 3.869, 0.01], [9.713, 8.363, 4.021], [0.822, 2.372, 8.942], [0.462, 9.303, 1.813], [7.15, 0.905, 1.903], [0.848, 0.051, 7.713], [7.893, 4.079, 6.293], [1.531, 9.797, 10.001], [9.694, 9.809, 8.97], [10.608, 6.014, 8.106], [2.492, 3.748, 4.83], [5.191, 4.725, 5.298], [7.079, 9.86, 9.186], [10.619, 4.771, 5.477], [4.615, 6.946, 8.951], [9.333, 3.852, 8.383], [9.922, 1.751, 4.755], [2.75, 9.661, 6.017], [9.342, 9.56, 6.331], [6.765, 7.717, 10.719], [10.33, 6.334, 2.601], [8.306, 5.472, 0.879], [3.627, 2.265, 6.896], [7.701, 7.916, 2.486], [0.644, 3.9, 2.769], [8.562, 9.694, 0.83], [8.129, 7.526, 8.236], [1.828, 7.81, 8.421], [4.693, 1.601, 10.577], [6.36, 5.456, 3.234], [8.43, 6.673, 5.617], [6.829, 2.069, 4.48], [7.182, 5.023, 8.837], [4.347, 9.577, 10.804], [5.009, 7.247, 2.094], [4.574, 4.043, 8.448], [2.828, 10.635, 1.847]], "Sn": [[8.52, 8.516, 9.933], [4.812, 9.524, 5.891], [10.893, 0.43, 9.606], [3.01, 0.245, 10.776], [10.192, 6.494, 4.61], [8.437, 1.437, 3.468], [9.853, 4.53, 1.827], [7.931, 8.7, 5.078], [3.846, 8.854, 1.879], [3.636, 4.268, 6.498], [5.244, 3.158, 0.828], [9.699, 8.272, 1.975], [0.778, 0.315, 2.258], [4.841, 2.005, 8.545], [6.682, 6.442, 1.447], [0.362, 4.318, 9.231], [1.197, 7.744, 10.326], [0.529, 3.152, 4.661], [10.562, 0.214, 6.003], [8.601, 5.718, 7.53], [6.952, 4.058, 4.514], [2.832, 3.486, 2.808], [5.446, 8.667, 9.371], [1.5, 6.413, 7.09], [4.524, 6.485, 4.073]], "Zn": [[2.603, 0.602, 4.891], [5.408, 0.918, 3.365], [8.253, 4.153, 10.214], [3.046, 5.677, 0.82], [1.702, 8.775, 4.601], [2.435, 9.612, 7.959]]}}, "structure_relaxed_by_dft": {"cubic_cell_side_angstrom": 10.886, "positions_angstrom": {"Ga": [[1.942, 1.714, 7.645], [8.13, 10.367, 7.683], [7.141, 9.78, 2.117], [8.3, 1.321, 0.542], [5.481, 5.437, 9.268], [8.186, 2.638, 7.503]], "O": [[3.184, 3.654, 0.813], [3.31, 5.415, 2.85], [1.857, 4.493, 7.618], [5.385, 9.978, 2.511], [1.166, 1.735, 5.959], [3.274, 6.232, 6.054], [2.61, 7.57, 0.804], [6.674, 1.703, 8.02], [7.155, 2.865, 0.258], [7.973, 10.303, 3.784], [6.813, 9.825, 6.35], [0.737, 7.407, 5.57], [1.145, 1.091, 0.354], [4.759, 2.664, 2.71], [5.744, 7.916, 4.998], [9.783, 1.221, 1.974], [1.835, 1.739, 3.326], [10.117, 7.59, 0.003], [3.257, 8.164, 3.711], [5.413, 5.12, 0.278], [9.069, 1.059, 7.173], [3.156, 0.781, 8.815], [9.162, 1.368, 9.899], [4.497, 0.343, 4.917], [0.749, 10.471, 4.315], [8.611, 3.611, 3.193], [1.424, 5.67, 10.329], [4.495, 9.587, 7.886], [10.164, 3.854, 0.015], [9.711, 8.361, 4.013], [0.817, 2.364, 8.936], [0.447, 9.302, 1.789], [7.131, 0.904, 1.905], [0.845, 0.041, 7.699], [7.887, 4.081, 6.281], [1.537, 9.788, 9.994], [9.696, 9.788, 8.965], [10.594, 6.018, 8.096], [2.488, 3.743, 4.831], [5.18, 4.71, 5.298], [7.074, 9.857, 9.188], [10.626, 4.775, 5.478], [4.608, 6.949, 8.921], [9.339, 3.851, 8.369], [9.91, 1.743, 4.739], [2.75, 9.655, 6.011], [9.342, 9.542, 6.323], [6.755, 7.701, 10.708], [10.328, 6.328, 2.592], [8.304, 5.476, 0.88], [3.631, 2.253, 6.878], [7.692, 7.901, 2.491], [0.637, 3.902, 2.771], [8.551, 9.681, 0.825], [8.126, 7.525, 8.215], [1.832, 7.799, 8.409], [4.698, 1.593, 10.572], [6.352, 5.448, 3.233], [8.424, 6.666, 5.607], [6.817, 2.062, 4.489], [7.183, 5.033, 8.826], [4.342, 9.569, 10.797], [5.006, 7.246, 2.099], [4.576, 4.021, 8.44], [2.818, 10.624, 1.853]], "Sn": [[8.511, 8.503, 9.92], [4.813, 9.527, 5.892], [10.877, 0.435, 9.584], [3.006, 0.248, 10.773], [10.181, 6.487, 4.598], [8.415, 1.432, 3.469], [9.837, 4.522, 1.827], [7.929, 8.691, 5.076], [3.833, 8.841, 1.876], [3.627, 4.261, 6.493], [5.238, 3.155, 0.831], [9.686, 8.26, 1.969], [0.777, 0.318, 2.256], [4.837, 1.977, 8.528], [6.67, 6.429, 1.45], [0.364, 4.309, 9.225], [1.194, 7.742, 10.312], [0.525, 3.149, 4.657], [10.558, 0.206, 5.989], [8.596, 5.716, 7.515], [6.933, 4.048, 4.509], [2.826, 3.487, 2.809], [5.441, 8.665, 9.368], [1.495, 6.405, 7.081], [4.514, 6.485, 4.072]], "Zn": [[2.611, 0.61, 4.89], [5.395, 0.92, 3.355], [8.25, 4.156, 10.204], [3.029, 5.664, 0.809], [1.694, 8.769, 4.597], [2.437, 9.6, 7.957]]}}, "run_times": ["melt and quench on the learned potential PET-MAD-S 1.6 (with VASP's single points, to correct its pressure), 6 runs (100 to 102 atoms): 2,301 to 5,066 s each on 16 vCPUs (AMD EPYC, Intel Xeon).", "r²SCAN+rVV10 relaxation in VASP, 6 runs (100 to 102 atoms): 998 to 7,135 s each on 16 vCPUs (AMD EPYC).", "r²SCAN response to a field in VASP, 4 runs (100 to 102 atoms): 1,821 to 5,126 s each on 16 vCPUs (AMD EPYC).", "r²SCAN+rVV10 force constants in VASP, 4 runs (100 to 102 atoms): 1,839 to 2,130 s each on 16 vCPUs (AMD EPYC, Intel Xeon).", "r²SCAN+rVV10 elastic constants in VASP, 6 runs (100 to 102 atoms): 2,291 to 4,644 s each on 16 vCPUs (AMD EPYC, Intel Xeon).", "HSE06 levels in VASP, 4 runs (100 to 102 atoms): 294 to 629 s each on 16 vCPUs (AMD EPYC).", "r²SCAN optical spectrum in VASP, 4 runs (100 to 102 atoms): 1,517 to 2,624 s each on 16 vCPUs (AMD EPYC)."]}